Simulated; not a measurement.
{"formula": "Sc2InN", "space_group": "P6_3/mmc", "property": "optical response and colour of a metal", "method": {"name": "r²SCAN", "program": "dft", "known_error": "In our tests on 21 metals, its reflectance near 633 nm missed the measured one by 4 percentage points in the median, but by 19 to 28 in copper, TiN and AuAl₂, and in an earlier test by 38 in VN."}, "notes": ["The spectrum is that of independent particles, without local fields or spin–orbit coupling. The free electrons' damping isn't calculated, but taken as 0.1 eV. The transitions between bands are smeared by 0.1 eV, and their lifetimes, which would smooth peaks and dips, are left out.", "A reflectance is a flat surface's at normal incidence, and the colour is that of its mirror reflection in daylight. They and ε are means over polarisations. The film is free-standing and has that mean ε, and the sunlight is AM1.5G. The sphere is far smaller than the wavelength, and a value for a range is a mean over photon energy.", "The lowest plasmon is taken as the first energy at which ε₁ rises through zero with an ε₂ under 2, or under 5 if that zero is sharp. The strongest peak of energy loss can lie far higher. Over 8 eV ε₁ often grazes zero, so the plasmon can be many eV wide, and another zero could have counted. Its energy hasn't been tested against measurement."], "structure": {"cell": {"a": 3.267, "c": 14.837}, "sites": [["Sc", "4f", "1/3", "2/3", 0.5808], ["In", "2c", "1/3", "2/3", 0.25], ["N", "2a", 0, 0, 0]], "relaxed_in": "r²SCAN", "starting_structure": "a calculated one, made by putting other elements into a structure from the Materials Project or the Crystallography Open Database and relaxing it with the learned potential PET-OMat"}, "values": {"unscreened_plasma_energy_of_free_electrons_eV": 4.33, "least_unscreened_plasma_energy_over_polarisations_eV": 2.15, "polarisation_of_plasmon_and_onset": "across c", "lowest_plasmon_eV": 12.96, "interband_onset_eV": null, "reflectance_percent": {"450 nm": 41, "550 nm": 49, "633 nm": 52, "650 nm": 51}, "permittivity_at_633_nm": {"ε1": 1.3, "ε2": 14}, "interband_ε2": {"0.5 eV": 28, "0.75 eV": 26, "1 eV": 16, "1.25 eV": 10, "1.5 eV": 13, "2 eV": 13, "3 eV": 9.8, "5 eV": 8.2}, "colour_CIELAB": {"L*": 76, "a*": -1, "b*": 8, "C*": 8}, "sunlight_absorbed_by_an_opaque_piece_percent": 48, "daylight_through_a_10_nm_film_percent": 35, "width_of_hyperbolic_range_eV": 0.11, "absorption_of_a_small_sphere_in_water_um2_per_um3": {"400 to 700 nm": 22, "700 to 1350 nm": 6.4}, "mean_interband_ε2_from_800_to_2500_nm": 18}, "ground_state": {"method": "r²SCAN", "program": "dft", "energy_above_hull_meV_per_atom": 40, "magnetic_order": "none"}, "notes_on_the_results": {"notes": ["The free electrons' plasma energy is 4.33 eV (5.1 across c and 2.2 along c). The plasmon is given for light polarised across c, where the crystal conducts best. That polarisation's ε₁ first rises through zero at 2.97 eV, but with an ε₂ of 6.5 that is too damped to count as a plasmon. The lowest zero that is sharp, or has little loss, is the plasmon at 12.96 eV.", "Up to 8 eV, the mean ε₂ of the transitions between bands has local peaks of 14 at 1.8 eV and 9.0 at 4.1 eV. For light polarised across c, the ε₂ of the transitions between bands is already over 1 at 0.3 eV, the lowest energy that is looked at, so no onset is given. A clear window, in which it stays under 1 just above the plasmon, is looked for only where the plasmon lies under 5 eV.", "At 633 nm, by axis, ε is −5.3 + 14i across c and 15 + 12i along c. Depending on the polarisation, it reflects 57% across c and 42% along c, a contrast of 15 points.", "The absorption of a small sphere of it in water has no strong, clear peak between 0.5 and 5 eV, but rises to 53 μm² per μm³ by 5 eV. The sphere's plasmon needs ε₁ near −3.5 and a small ε₂.", "From 1.03 eV to 1.14 eV the crystal is hyperbolic: ε₁ is negative for one polarisation and positive for another, and in both larger in size than ε₂. The loss matters least at 1.08 eV, where ε is −20 + 18i across c and 7.6 + 5.7i along c. Its lower end is set by the positive ε₁, and just beyond it ε is 6.1 + 6.5i along c. Its upper end is set by the negative ε₁, and just beyond it ε is −15 + 15i across c."]}, "run_times": {"this_property": ["r²SCAN single point with independent-particle optics (8 atoms, 507 k-points, 61 empty bands): 13 min on 4 vCPUs (AMD EPYC)."]}}